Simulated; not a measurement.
{"formula": "SrCaB5O9Cl·H2O", "space_group": "P1", "property": "large polarons", "method": {"name": "r²SCAN, by Fröhlich's model and Feynman's solution of it, from the band masses, the Born charges and the vibrations at Γ", "program": "dft", "known_error": "In our tests on six simple semiconductors and halides, the electrons' coupling lay within 20% of the value that follows from measurements in five (listed by Devreese, arXiv:cond-mat/0004497) and was half of it in CuCl (whose measured phonon we took from memory), and holes, edges of d or f bands and compounds of Pb, Bi or Po weren't tested."}, "notes": ["Masses are in electron masses, at the polar phonons' energy from each band edge, and α is the Fröhlich coupling. The model leaves out short-range forces, which can trap a carrier whatever its α.", "Here k is in the reciprocal vectors of the cell that is given.", "The remaining notes are on the crystal's structure and ground state.", "The gap in r²SCAN is typically 20 to 30% too narrow, by our tests."], "caution": "Some of these results are doubtful; see the notes after them.", "structure": {"cell": {"a": 6.384, "b": 6.463, "c": 6.602, "alpha": 76.87, "beta": 61.28, "gamma": 60.75}, "sites": [["Sr", "1a", -0.0085, 0.0192, -0.0017], ["Ca", "1a", 0.6705, 0.5347, 0.4598], ["H", "1a", 0.1168, 0.4171, 1.0094], ["H", "1a", 0.8805, 0.5882, -0.0495], ["B", "1a", 0.1889, 0.4231, 0.4506], ["B", "1a", 0.3235, 0.0135, 0.3416], ["B", "1a", 0.5355, 0.9667, 0.89], ["B", "1a", 0.569, 0.0933, 0.4929], ["B", "1a", 0.9751, 0.8628, 0.5511], ["O", "1a", 0.1272, 0.2626, 0.4169], ["O", "1a", 0.2232, 0.853, 0.5085], ["O", "1a", 0.3546, 0.9812, 0.1133], ["O", "1a", 0.4194, 0.3521, 0.4667], ["O", "1a", 0.4331, 0.0264, 0.7319], ["O", "1a", 0.5803, 0.9601, 0.3308], ["O", "1a", 0.8051, 0.8834, 0.8151], ["O", "1a", 0.829, 0.062, 0.4409], ["O", "1a", 0.9358, 0.4496, 0.0447], ["O", "1a", 0.9959, 0.6497, 0.4811], ["Cl", "1a", 0.4663, 0.4813, 0.9254]], "relaxed_in": "r²SCAN", "starting_structure": "a measured one from the Crystallography Open Database"}, "values": {"electron_frohlich_coupling": 3.81, "electron_polaron_binding_meV": 185, "electron_polaron_mass_m_e": 1.3, "hole_frohlich_coupling": 11.8, "hole_polaron_binding_meV": null, "hole_polaron_mass_m_e": null, "mean_longitudinal_polar_phonon_meV": 46}, "ground_state": {"method": "r²SCAN", "program": "dft", "energy_above_hull_meV_per_atom": 0, "magnetic_order": "none"}, "notes_on_the_results": {"notes": ["ε∞ is 2.76 and ε₀ is 10.6, and 1/ε∞ − 1/ε₀, as a mean over directions, is 0.260. The longitudinal polar modes that screen most lie between 9 and 171 meV. One mean stands for them only roughly.", "Electrons, at Γ: the conductivity mass is 0.55, and α uses ⟨√m⟩² = 0.55. Summed over the polar modes, α is 3.81, and with a mean phonon of 46 meV the length √(ħ/2mω) is 12.3 Å. The polaron is bound by 185 meV, and its mass is 1.3.", "Holes, at the zone-boundary point k = (0.5, 0.5, 0): the conductivity mass is 3.8, and α uses ⟨√m⟩² = 5.1. Summed over the polar modes, α is 11.81, and with a mean phonon of 45 meV the length √(ħ/2mω) is 4.1 Å. The polaron is bound by 800 meV, and its mass is 3600. With the band's anisotropy, the coupling is taken to add to the polaron's mass as α = 15.57 would in a round band. By direction and band, the masses run from about 1.6 to 18 or more, so one mass stands for them only roughly. The polaron's binding and mass count as no value, since so strongly coupled a carrier may well trap itself and hop, which a large polaron's model doesn't describe."]}, "run_times": {"this_property": ["r²SCAN DFPT Γ-point phonons, permittivity and Born charges with their ground state (20 atoms, 4×4×4 k-mesh, further k-points of its own for the field's response): 64 s on 16 vCPUs (Intel Xeon).", "r²SCAN single point with band energies, 2 runs (20 atoms, 4×4×4 k-mesh, bands at 189 k-points): 24 to 43 s each on 16 vCPUs (Intel Xeon).", "Together these used 35 vCPU-minutes."]}}